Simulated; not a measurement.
{"formula": "Hf4Co2In4Sn", "space_group": "P2/m", "property": "Mössbauer parameters", "of": {"nucleus": "119Sn"}, "method": {"name": "r²SCAN", "program": "dft", "known_error": "In our tests its isomer shifts missed 27 measured ones by 0.12 mm/s on average, and its splittings were typically a quarter off, and too large for tin(II)."}, "notes": ["The parameters are for atoms at rest. Velocities are for the γ ray of 23.87 keV. The splitting has the sign of eQVzz, for the excited level's tabulated quadrupole moment Q of −132 mb (Stone, IAEA, INDC(NDS)-0833, 2021).", "The hyperfine field rests on the calculated magnetic order, leaves out its orbital and dipolar parts, and isn't given as a value. At Sb in Pd₂MnSb it was 15% too large (Phys. Rev. C 13, OSTI 7362589).", "The isomer shift is against CaSnO₃ or SnO₂, from the density at the nucleus by a straight line that is fitted to the measured shifts of 27 sites. How well it ranks similar crystals hasn't been tested.", "Spin–orbit coupling is left out, which can move the gradients at and beside Hf, In and Sn. In our tests it moved some heavy elements' by next to nothing, and Bi's in Bi₂Se₃ by over half.", "The gradients are those of the magnetic state, whose order, uneven filling of the orbitals or slight distortion can give a site a gradient or an asymmetry that the structure's symmetry forbids.", "The remaining notes are on the crystal's structure and ground state.", "r²SCAN puts the magnetic metals Cr, Fe and Co too low in energy beside many of their compounds, so one that has been made can seem unstable, most of all where that element is among its competing phases.", "r²SCAN can give a metal moments that are too large, or that the real one lacks, and can choose the wrong order."], "values": {"sites": {"Sn": {"isomer_shift_mm_per_s": 1.91, "quadrupole_splitting_mm_per_s": 1.67, "Vzz_1e21_V_per_m2": -18.7, "asymmetry": 0.69, "Vzz_axis": "at 63° to its shortest bond (to In)", "contact_hyperfine_field_T": null}}}, "structure": {"cell": {"a": 7.439, "b": 3.221, "c": 9.156, "beta": 95.12}, "sites": [["Hf", "2m", 0.3099, 0, 0.1527], ["Hf", "2m", 0.3008, 0, 0.5607], ["Co", "2n", 0.423, 0.5, 0.3658], ["In", "2n", 0.0379, 0.5, 0.3351], ["In", "2n", 0.3465, 0.5, 0.856], ["Sn", "1b", 0, 0.5, 0]], "relaxed_in": "r²SCAN", "starting_structure": "a calculated one, made by putting other elements into a structure from the Materials Project or the Crystallography Open Database and relaxing it with the learned potential PET-OMat"}, "ground_state": {"method": "r²SCAN", "program": "dft", "energy_above_hull_meV_per_atom": 15, "magnetic_order": "antiferromagnetic"}, "notes_on_the_results": {"notes": ["At Sn the calculation gives a contact hyperfine field of zero.", "By Löwdin's projections, Sn's valence shell holds 1.30 s and 2.73 p electrons, of which the p orbital along the axis of Vzz holds 1.05 electrons, and the two across it 0.84 each on average. These counts move charge from anions to cations, so they compare only between sites with like neighbours, and to about 0.03 electron. In our tests such counts followed large changes of a gradient, but not always those of about 10%. In a few test crystals an s electron was worth about +3.6 mm/s of shift, and a p electron −0.4."]}, "run_times": {"this_property": ["r²SCAN single point with electric field gradients, 2 runs (11 atoms, spin-polarised): 2.8 min (400 k-points) and 4.4 min (840 k-points) on 16 vCPUs (AMD EPYC).", "r²SCAN single point (11 atoms, 400 k-points, spin-polarised): 3.4 min on 16 vCPUs (AMD EPYC).", "Together these used 2.8 vCPU-hours."]}}